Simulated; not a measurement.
{"material": "amorphous Mo₅₄B₃₀Ti₁₀W₆", "nominal_atomic_percent": {"B": 30.0, "Mo": 54.0, "Ti": 10.0, "W": 6.0}, "how_its_cells_were_made": "The learned potential PET-MAD-S 1.6 cooled 6 melts of about 100 atoms (starting temperature 3900 to 4200 K) at 110 to 120 K/ps, with its pressure corrected to DFT's, to 45% of their starting temperature, and then to 300 K in a few ps. VASP, in r²SCAN at one k-point, without spin, then relaxed each glass's atoms and volume at 0 K. So fast a quench leaves more disorder than a real glass has, and the composition may really crystallise or unmix.", "cell": "Number 4 of 6. One cell's values scatter about the glass's.", "atoms_in_the_cell": {"B": 30, "Mo": 54, "Ti": 10, "W": 6}, "structure": {"method": "A learned potential's quench, relaxed in r²SCAN by VASP.", "cubic_cell_side_angstrom": 10.932, "positions_angstrom": {"B": [[3.24, 4.56, 9.94], [8.29, 5.92, 2.11], [10.72, 7.41, 0.2], [8.81, 3.69, 7.46], [6.66, 2.77, 1.5], [1.85, 7.03, 8.12], [5.05, 9.81, 8.46], [4.84, 3.51, 2.37], [1.15, 4.81, 5.81], [9.11, 10.77, 10.2], [10.26, 0.89, 7.2], [2.73, 9.45, 2.81], [2.06, 4.99, 4.28], [4.19, 9.82, 5.18], [1.15, 8.78, 7.72], [1.22, 7.5, 6.54], [9.31, 10.68, 2.52], [10.1, 3.76, 0.51], [9.4, 5.73, 3.64], [7.06, 6.13, 10.31], [5.14, 6.85, 2.58], [2.15, 1.5, 1.38], [4.01, 8.71, 9.45], [2.83, 1.54, 10.63], [4.41, 2.63, 4.02], [9.15, 7.2, 4.68], [3.88, 4.63, 7.45], [0.94, 1.85, 4.28], [7.08, 3.68, 7.63], [4.44, 0.99, 10.38]], "Mo": [[0.48, 6.76, 4.45], [3.12, 0.58, 3.87], [2.98, 6.88, 3.26], [8.05, 4.56, 5.47], [7.25, 0.83, 2.75], [3.51, 5.3, 1.32], [8.94, 1.66, 8.7], [8.7, 3.83, 2.39], [7.14, 6.45, 3.83], [8.07, 5.63, 8.4], [2.87, 6.14, 6.12], [2.94, 10.76, 9.07], [9.16, 5.75, 0.13], [4.76, 1.24, 1.9], [6.77, 1.22, 10.71], [5.27, 3.21, 6.34], [3.5, 2.7, 8.57], [5.6, 4.58, 9.06], [1.14, 1.68, 8.23], [2.13, 8.97, 4.82], [3.72, 6.47, 9.05], [6.04, 9.63, 6.47], [6.04, 7.71, 9.05], [6.28, 5.07, 1.43], [1.59, 3.4, 10.84], [4.11, 7.7, 0.6], [5.38, 9.91, 10.76], [1.62, 4.58, 8.03], [1.44, 5.99, 10.44], [7.69, 9.28, 3.97], [8.73, 10.55, 6.3], [7.43, 10.09, 8.73], [5.08, 7.67, 4.94], [7.74, 3.6, 10.53], [1.76, 8.54, 9.91], [5.63, 6.05, 6.76], [10.93, 4.01, 4.13], [10.3, 9.38, 4.06], [10.21, 8.46, 6.41], [6.63, 3.11, 3.76], [9.55, 1.41, 4.08], [2.59, 3.28, 2.8], [10.56, 10.13, 8.6], [10.46, 9.64, 0.74], [9.43, 7.73, 2.2], [10.12, 5.6, 6.6], [10.28, 3.9, 9.2], [9.12, 1.48, 0.89], [8.68, 8.25, 10.02], [5.55, 0.79, 4.91], [0.54, 0.78, 10.64], [0.8, 0.16, 5.79], [10.59, 7.04, 8.72], [7.79, 7.54, 6.58]], "Ti": [[7.74, 9.88, 1.04], [3.55, 0.44, 6.71], [3.52, 8.56, 7.23], [5.79, 1.18, 8.27], [2.61, 3.02, 5.66], [1.34, 8.04, 1.82], [5.06, 9.38, 2.92], [0.46, 5.31, 2.01], [4.63, 4.99, 4.11], [10.69, 2.93, 6.35]], "W": [[2.94, 10.38, 0.89], [0.21, 2.45, 2.04], [4.67, 3.12, 0.1], [6.83, 7.56, 1.14], [7.79, 1.94, 6.19], [0.86, 10.91, 2.71]]}}, "density": {"method": "The volume that VASP's r²SCAN gave after the learned potential's quench.", "known_error": "Against 31 measured amorphous metals it was 3% high on average, and its root-mean-square error in a change was 9%.", "g_per_cm3": 9.01}, "resistivity": {"method": "Calculated by the Kubo–Greenwood formula, in r²SCAN without spin, by our plane-wave PAW DFT code, at 500 eV on a shifted 3×3×3 mesh. The formula's delta function is broadened to a half-width of 0.1 eV at 1/e of its height. The conductivity is averaged over the axes. The structure is VASP's relaxed one, with no thermal motion, so the temperature enters only by the Fermi function. Spin–orbit coupling, localisation beyond the cell, and a real sample's impurities, voids and surfaces are left out.", "known_error": "It narrowly missed our bar on 93 measured amorphous metals with under 40% of Mn, Fe and Co. It was about 10% low on average, and the root-mean-square error of the logarithm was 26% (32% among films), against 53% for one constant. By a split made afterwards, the 71 that are based on transition metals give 21% against 28%, with 83% of clearly different pairs in the right order, where our bar is 85%. All ten that measure over 300 µΩ cm came out at 0.4 to 0.7 of that. Only one of the 93 held nitrogen, and none was a boride or phosphide of an early transition metal.", "at_300_k_microohm_cm": 154.0, "at_other_broadenings_microohm_cm": {"0.05 eV": 151.0, "0.2 eV": 149.0, "0.4 eV": 145.0}, "notes_on_the_results": {"cautions": ["Among the checked alloys that were calculated at 100 to 200 µΩ cm, one constant did as well as this method (22%), so a small difference from another such alloy may not be real."]}}, "density_of_states": {"method": "Our sums over the same levels, in r²SCAN without spin, by our plane-wave PAW DFT code, each broadened by exp(−x²/s²) with s = 0.15 eV, and counting both spins.", "known_error": "It wasn't checked against measurements. A measured Sommerfeld coefficient is larger than the bare one, by the electrons' coupling to vibrations and spins.", "at_the_fermi_level_per_ev_and_atom": 0.54}, "run_times": ["r²SCAN ground state and Kubo–Greenwood sums in our DFT code (100 atoms): 153 s on 16 vCPUs (AMD EPYC)."]}